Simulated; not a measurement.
{"formula": "DyNiSb", "space_group": "F-43m", "property": "an insulator's band gap by Slater's half-occupation idea, a semilocal stand-in for GW", "method": {"name": "the DFT-1/2 method, starting from the crystal as relaxed in r²SCAN", "program": "VASP 6.6.1; Quantum ESPRESSO 7.5 for the free atoms' tabulated potentials", "run_in": "PBEsol-1/2", "in_general": "Ferreira, Marques and Teles's method (2008) adds to PBEsol the change in an atom's potential on losing half an electron, cut off to give the widest gap. It is self-consistent, without spin–orbit coupling. Against Tran and Blaha's measured gaps (2017), ours average 0.3 eV too wide for 32 semiconductors (at worst 1.0), and too narrow for five wide-gap oxides (0.5), seven wide-gap halides (1.0), and copper(I) oxide and halides (0.9). Quantum ESPRESSO's atomic code gives that change in the potential, and VASP the levels. Our own scripts trim the change, add it to the PAW data, choose the shells and radii, and find the band edges.", "caveats": ["Its base functional and its rule for d shells were kept here partly because the alternatives overshot measured gaps further, and this crystal may have been among those compared.", "Our PAW files hold the 4f electrons of Dy in the core, as those of a trivalent ion, so its 4f moments and levels are left out unless a method treats that shell by name."]}, "structure": {"cell": {"a": 6.309}, "sites": [["Dy", "4a", 0, 0, 0], ["Ni", "4c", 0.25, 0.25, 0.25], ["Sb", "4b", 0.5, 0.5, 0.5]], "relaxed_in": "r²SCAN", "starting_structure": "a measured one from the Crystallography Open Database"}, "values": {"band_gap_in_PBEsol-1/2_in_eV": 0.59, "excess_of_the_least_direct_gap_over_the_band_gap_in_PBEsol-1/2_in_eV": 0.83}, "notes_on_the_results": {"notes": ["Band gap in PBEsol-1/2, by VASP, on the structure that r²SCAN gave: 0.59 eV, indirect, from Γ to X. The least direct gap is 1.42 eV, at a point near k = (0.23, 0.06, 0). Here k is in the reciprocal axes of the conventional cell.", "In plain PBEsol, the valence top's projection on the atoms' orbitals is 64% Dy d, 16% Ni p and 10% Sb p. Half an electron was taken from Dy 5d.", "The radius was scanned on a coarser k-mesh, where plain PBEsol gives a gap of 0.31 eV. With Dy 5d's potential cut off at 2.22, 2.60 and 3.04 Å, the gap is 0.56, 0.57 and 0.43 eV, so 2.44 Å was taken, at the peak of a curve through those.", "With the correction, the projection is 71% Dy d and 15% Ni p at the valence top, and 64% Ni d and 25% Dy d at the conduction bottom.", "Band gap in r²SCAN itself, by our DFT code in the ground state: 0.42 eV, indirect, from Γ to X."]}, "run_times": {"this_calculation": ["VASP, PBEsol-1/2 ground state and band-edge search, with the coarser runs that choose the correction (3 atoms, 7×7×7 k-mesh): 75 s on 16 vCPUs (AMD EPYC)."]}}